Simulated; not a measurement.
{"formula": "ScCo", "space_group": "Pm-3m", "property": "magnetic ordering temperature, exchange couplings and magnons", "method": {"name": "r²SCAN linear response, with a classical Monte Carlo", "program": "The DFT code and UppASD 6.0.2"}, "notes": ["The spins are turned slightly, with all the electrons free to relax, and the energy is mapped on E = −Σ J e·e over pairs of unit vectors, so a positive J favours parallel spins.", "The Curie–Weiss temperature is much rougher than an ordering temperature, and can have the wrong sign where couplings compete.", "A coupling's neighbours are the number of such pairs that an atom of its first site has, on average.", "The remaining notes are on the crystal's structure and ground state.", "r²SCAN can give a metal moments that are too large, or that the real one lacks, and can choose the wrong order."], "caution": "Some of these results are doubtful; see the notes after them.", "values": {"neel_temperature_K": 288, "mean_field_temperature_K": 430, "curie_weiss_temperature_K": 398, "model_keeps_the_order": true, "magnon_bandwidth_meV": 506, "fastest_magnon_speed_km_per_s": 83, "mean_spins_by_hirshfeld_partitioning_μB": {"Co": 1.06}, "chief_couplings": [{"pair": "Co–Co", "distance_Å": 3.14, "neighbours": 4, "spins": "parallel", "J_meV": 26.4}, {"pair": "Co–Co", "distance_Å": 3.14, "neighbours": 2, "spins": "opposed", "J_meV": 6.8}, {"pair": "Co–Co", "distance_Å": 4.44, "neighbours": 8, "spins": "opposed", "J_meV": -3.2}, {"pair": "Co–Co", "distance_Å": 4.44, "neighbours": 4, "spins": "parallel", "J_meV": -2.0}, {"pair": "Co–Co", "distance_Å": 5.44, "neighbours": 8, "spins": "opposed", "J_meV": -1.6}, {"pair": "Co–Co", "distance_Å": 6.28, "neighbours": 4, "spins": "parallel", "J_meV": 9.1}, {"pair": "Co–Co", "distance_Å": 6.28, "neighbours": 2, "spins": "parallel", "J_meV": 0.1}, {"pair": "Co–Co", "distance_Å": 7.02, "neighbours": 8, "spins": "parallel", "J_meV": -0.7}, {"pair": "Co–Co", "distance_Å": 7.02, "neighbours": 16, "spins": "half opposed", "J_meV": 0.1}, {"pair": "Co–Co", "distance_Å": 7.69, "neighbours": 16, "spins": "opposed", "J_meV": -0.37}, {"pair": "Co–Co", "distance_Å": 7.69, "neighbours": 8, "spins": "parallel", "J_meV": -0.14}, {"pair": "Co–Co", "distance_Å": 9.41, "neighbours": 4, "spins": "parallel", "J_meV": 1.7}, {"pair": "Co–Co", "distance_Å": 9.41, "neighbours": 2, "spins": "opposed", "J_meV": -1.1}, {"pair": "Co–Co", "distance_Å": 9.41, "neighbours": 24, "spins": "33% opposed", "J_meV": 0.0}]}, "structure": {"cell": {"a": 3.138}, "sites": [["Sc", "1a", 0, 0, 0], ["Co", "1b", 0.5, 0.5, 0.5]], "relaxed_in": "r²SCAN", "starting_structure": "a measured one from the Crystallography Open Database"}, "ground_state": {"method": "r²SCAN", "program": "dft", "energy_above_hull_meV_per_atom": 0, "magnetic_order": "antiferromagnetic"}, "notes_on_the_results": {"notes": ["In this calculation it is a metal. The spins of Co are given the atoms' own moments, by Hirshfeld's partitioning, since the DFT code's figure for the moment that turns with each is much smaller, or of the other sign. The magnons depend on that choice, and are rough.", "All of one atom's couplings add up to: Co +176 meV. In such a sum each counts as positive where it favours this order. The model fades them out between 12 and 24 Å, and each sum is of the faded ones, though the chief couplings are given whole. Pairs that the crystal's symmetry relates have different couplings in this order, which no Heisenberg model on a rigid lattice would give. One cause may be that the order strains the cell, so that the pairs' lengths differ from those listed by up to 0.09 Å. The couplings are therefore averaged for all but the magnons, and then add up to: Co +111 meV. In the model, parallel spins lie 4.2 meV per spin above this order, with the structure held.", "In the model this order is stable against every small turn, so no spiral, canting or other order lies lower.", "Moments this small change their size as they turn, which the model leaves out, so the temperatures may be wrong by a factor of two or more. Couplings that oppose this order cancel 36% of those that favour it. The Monte Carlo's figure is sensitive to errors in that share.", "The magnons are from linear spin-wave theory without anisotropy. The long waves' speed in the slowest direction couldn't be settled. The higher magnons would be broadened by the electrons' spin flips. The model holds these small moments at a fixed size, so its magnons may be far off.", "The response is on a k-mesh of 1,600 points, with a smearing of 0.1 eV.", "A metal's distant couplings converge slowly. In our test on 142 metals of up to 16 atoms, by the force theorem, a k-mesh 1.5 times as fine, with the couplings faded out by 36 Å, changed the mean-field temperature by a median 1%. It changed those stiffnesses and magnon speeds that we would give as values by a median 3%, and one in ten by over 14%, and it reversed the order's stability against small turns in 9 of the metals.", "The remaining notes are on the crystal's structure and ground state.", "In its magnetic order, a distortion strains the crystal by up to 1.5%, which is averaged out in the structure that is given."]}, "run_times": {"this_property": ["r²SCAN single point (4 atoms, 216 k-points, spin-polarised, light settings): 6 s on 4 vCPUs (AMD EPYC).", "r²SCAN single point with exchange couplings (4 atoms, 1,600 k-points, spin-polarised): 22 min on 4 vCPUs (Intel Xeon).", "UppASD, classical Heisenberg Monte Carlo temperature scan with the model's ground state and spin waves (2 spins and 1,870 couplings per cell, supercells of some thousands of spins): 6.0 min on 4 vCPUs (AMD EPYC).", "Together these used 1.9 vCPU-hours."]}}